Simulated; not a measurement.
{"formula": "Tm2Pd2In", "space_group": "P4/mbm", "property": "electric field gradients and quadrupole couplings", "method": {"name": "r²SCAN", "program": "our DFT code", "known_error": "In our tests on 74 crystals, 83 quadrupole couplings of various elements lay typically 10% from the measured ones, and within 25% four times in five, though small ones can be far off."}, "notes": ["The gradients are for atoms at rest. Vzz is the tensor's principal value of largest size. A coupling is the size of eQVzz/h, for the isotope's tabulated quadrupole moment Q (Stone, IAEA, INDC(NDS)-0833, 2021).", "Spin–orbit coupling is left out, which can move the gradients at and beside In. In our tests it moved some heavy elements' by next to nothing, and Bi's in Bi₂Se₃ by over half.", "The gradient at Pd is what is left of large parts that cancel. In our repeats of gradients over 0.3 × 10²¹ V/m² that passed our other checks, our DFT code's and VASP's sizes differed by over a quarter at 3 of 36 sites of Pd and 12 of 55 of Pt.", "In our tests on five metals of lanthanides with 4f in the core, each relaxed in both codes, our DFT code's and VASP's gradients at atoms other than the lanthanide and Pt differed by up to a quarter, and small ones and their asymmetries by more.", "Any hyperfine field from the 4f moments of Tm is left out.", "The remaining notes are on the crystal's structure and ground state.", "Tm is calculated as trivalent, with its 4f electrons held in the core, so their moment and levels are left out. Its PAW file is pslibrary's, regenerated with an added f projector that was set by agreement with VASP."], "caution": "Some of these results are doubtful; see the notes after them.", "values": {"sites": {"Tm": {"Vzz_1e21_V_per_m2": null}, "Pd": {"Vzz_1e21_V_per_m2": 12.3, "asymmetry": 0.22, "isotope": "105Pd", "quadrupole_coupling_size_MHz": 196, "highest_NQR_line_MHz": 58.1}, "In": {"Vzz_1e21_V_per_m2": 9.91, "asymmetry": 0.0, "Vzz_axis": "along c", "isotope": "115In", "quadrupole_coupling_size_MHz": 185, "highest_NQR_line_MHz": 30.8}}}, "structure": {"cell": {"a": 7.638, "c": 3.597}, "sites": [["Tm", "4g", 0.1727, 0.6727, 0], ["Pd", "4h", 0.3715, 0.8715, 0.5], ["In", "2b", 0, 0, 0.5]], "relaxed_in": "r²SCAN", "starting_structure": "a calculated one from the Materials Project"}, "ground_state": {"method": "r²SCAN", "program": "our DFT code", "energy_above_hull_meV_per_atom": 0, "magnetic_order_without_4f_moments": "none"}, "notes_on_the_results": {"notes": ["In 10²¹ V/m², Vzz comes out as +9.98 (asymmetry 0.33) at Tm. That isn't given as a value, since the 4f electrons are frozen as a round shell, which leaves out their own gradient.", "By Löwdin's projections, In's p orbital along the axis of Vzz holds 0.71 electrons, and the two across it 0.87 each on average. These counts move charge from anions to cations, so they compare only between sites with like neighbours, and to about 0.03 electron. In our tests an imbalance of under 0.2 electron followed the gradient poorly.", "At Pd, a coarser mesh of k-points may change the gradient by up to a quarter, or by 0.04 × 10²¹ V/m² where it is small.", "The remaining notes are on the crystal's structure and ground state.", "Learned potentials relaxed some other structures of this formula and put them higher, and DFT didn't calculate them, so one may still be lower."]}, "run_times": {"this_property": ["Our DFT code, r²SCAN single point with electric field gradients (10 atoms, 1,944 k-points): 20 s on 16 vCPUs (AMD EPYC).", "Our DFT code, r²SCAN single point with electric field gradients (10 atoms, 882 k-points): 68 s on 4 vCPUs (AMD EPYC).", "Our DFT code, r²SCAN single point (10 atoms, 448 k-points): 31 s on 4 vCPUs (AMD EPYC).", "Together these used 12 vCPU-minutes."]}}